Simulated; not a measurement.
{"film": "amorphous In–Zn oxide (In:Zn = 1:3)", "atoms_in_a_cell": {"In": 18, "Zn": 54, "O": 81}, "method": "Plane-wave PAW calculations in our DFT code, on periodic amorphous cells of about 72 metal atoms, which a learned potential quenched and r²SCAN relaxed. The other methods are single points there, and the nuclei are at rest. DD-PBE0 has 1/ε∞ of exact exchange, and HISS is a double range-separated hybrid. DD-RSH-CAM has Thomas and Fermi's range here, counting the d shells, which isn't fitted to ε(q) as the published method's is. In the gaps that share is 0.252 and that range 1.29 Å⁻¹, while for ε∞ DD-PBE0's share is 1.11 over r²SCAN's ε∞ of the cell. The structures are from the one k-point (¼, ¼, ¼), and the levels and masses from a 2×2×2 mesh that includes Γ. Permittivities are by perturbation theory, with the field on a shifted 2×2×2 mesh. The middle of the smooth cutoff is at 540 eV, or 510 in the hybrids and 570 in TASK, and the ageing's trials were at 330.", "film's_making": "The film is modelled by 7 cubic, periodic and stoichiometric cells of 153 atoms, with no surface and no hydrogen of their own. A learned potential cooled each from a melt, at 30 K/ps from 1,900 to 700 K, at no pressure. Most compositions were cooled more slowly, but those like this one then tend to crystallise. 3 more of this film's cells were dropped for beginning to crystallise. r²SCAN relaxed the cells to zero pressure, though a cube keeps a shear stress of about 1 GPa, and aged them: it put a vacancy (neutral, and +2) or a proton at each O, or a hydride beside each metal atom, relaxed, undid that and relaxed again, and kept any form that was over 0.04 eV lower with no O–O or metal–metal bond. A wider search can still find lower ones. A sputtered or ALD film isn't made so, and its structure may differ.", "definitions": "The gap is from the highest filled level to the lowest empty one. The former is a localised tail state, so it isn't a Tauc gap. An edge's zero is the electrostatic potential within 0.5 Å of the O nuclei, less the free atom's, as a mean. It depends on the PAW datasets, so only changes between films in one method mean anything. Those aren't band offsets, since the zero moves with O's neighbours, as a core level does. The mass is the mean of three at the conduction band's minimum, with no carriers. The ions' part is harmonic and at fixed strain, and one soft mode can raise it greatly, so a film's is its cells' median. A metal atom is bonded to each O within 2.65 Å for In, 2.4 for Ga and 2.5 for Zn. The number of atoms that a state is spread over is the inverse of the sum of their shares' squares. Bragg strength is the mean of the three largest |⟨exp(ik·r)⟩|², and crystal-like atoms are counted by Steinhardt's q₆, each for the more ordered of the cations and the anions. A cell that passed 0.35 or 25% was dropped.", "known_errors": "In one cell of InGaZnO₄, Γ alone gave gaps within 0.05 eV (1.1%) of this mesh's in r²SCAN, TASK, HSE06, PBE0, DD-RSH-CAM and G₀W₀, and finer meshes raised r²SCAN's ε∞ by 0.4%. G₀W₀'s gap there, at Γ, was 21% wider from HSE06 than from r²SCAN. Before any ageing, eight cells of InGaZnO₄ that were three times as large had mean gaps at Γ 11 ± 4% narrower in r²SCAN and 7 ± 2% in HSE06 than eight of this size (with standard errors). So the gap isn't converged in size, probably since a larger cell holds a deeper tail state. In r²SCAN those cells were 1.3 ± 0.8% denser, and their mean bonds 0.1 to 0.2% longer. For ten cells drawn at random across the films, r²SCAN in VASP (at 600 eV, with its own PAW datasets) gave gaps at Γ 1.2 to 2.7% narrower than our DFT code's, and pressures of 0.8 to 1.1 GPa, which our DFT code's stiffnesses turn into 0.8 to 1.2% more volume. With harder datasets, at 750 eV and Γ alone, one of them had −0.6 GPa.", "lab_check": "Against measured films, r²SCAN's densities of InGaZnO₄, In₂O₃ and Ga₂O₃ were 2.3% off and the peaks of six bond lengths 0.9% (root mean squares), within our bars of 5 and 2%. Ten measured gaps, of eight compositions from In:Ga:Zn 1:0:1 to Ga₂O₃, were compared with the nearest of ours. On average HSE06's were 21% too narrow, which misses our bar of 15%, r²SCAN's 56%, TASK's 25% and those of G₀W₀ on r²SCAN 6%, while HISS's were 8% too wide, DD-PBE0's 9% and DD-RSH-CAM's 34%. A measured gap is an extrapolated onset, which leaves out the tail states that set these. HSE06's changes with composition were off by 18% of the measured changes (0.14 eV), within our bar of 50%. With no bar set, for InGaZnO₄ and Ga₂O₃ the root of DD-PBE0's ε∞ was 3 to 5% under the refractive index at 620 to 980 nm, and that ε∞ with the ions' part was 1 and 10% over the static permittivity. The masses and edges weren't checked.", "cell": 1, "structure_in_r²SCAN": {"cube's_side_Å": 12.3486, "positions_Å": ["In 7.117 8.722 0.321", "In 7.139 0.860 9.052", "In 11.121 3.118 7.261", "In 12.186 5.005 4.122", "In 12.327 11.582 0.152", "In 11.629 2.285 0.413", "In 8.513 4.289 8.752", "In 1.959 11.017 9.890", "In 4.992 6.158 7.685", "In 5.795 1.843 0.292", "In 5.581 11.268 11.240", "In 0.762 1.474 9.233", "In 11.431 4.652 10.733", "In 2.364 3.489 11.251", "In 11.781 8.377 4.392", "In 1.653 2.489 2.378", "In 4.777 8.675 3.067", "In 6.507 3.673 6.240", "Zn 7.674 6.962 9.381", "Zn 1.615 5.052 8.635", "Zn 10.165 0.944 10.081", "Zn 3.089 8.168 8.830", "Zn 1.205 11.668 3.771", "Zn 1.556 6.789 6.496", "Zn 5.454 4.304 10.005", "Zn 8.965 6.641 2.568", "Zn 0.086 8.033 8.927", "Zn 9.214 4.513 4.950", "Zn 5.014 10.589 8.242", "Zn 5.679 0.745 6.514", "Zn 4.485 6.470 1.245", "Zn 11.043 10.598 9.699", "Zn 3.587 5.187 4.559", "Zn 5.053 7.594 10.895", "Zn 11.349 1.704 3.946", "Zn 10.942 12.324 6.933", "Zn 3.220 9.294 12.306", "Zn 7.085 11.233 2.064", "Zn 11.918 8.250 11.885", "Zn 7.221 5.354 12.151", "Zn 10.210 9.535 6.813", "Zn 1.482 8.244 2.135", "Zn 2.457 9.427 4.776", "Zn 12.339 5.868 1.210", "Zn 2.237 6.467 11.640", "Zn 8.195 9.934 9.451", "Zn 0.916 10.221 7.028", "Zn 8.047 9.137 3.938", "Zn 4.128 1.015 9.582", "Zn 6.413 6.394 4.511", "Zn 4.033 12.088 2.388", "Zn 10.224 11.288 3.898", "Zn 6.574 1.703 3.494", "Zn 9.041 1.093 2.173", "Zn 8.349 7.512 6.397", "Zn 1.517 3.329 5.901", "Zn 8.789 1.471 5.778", "Zn 5.397 8.704 6.164", "Zn 3.756 2.089 4.450", "Zn 9.929 9.632 1.657", "Zn 9.699 4.033 1.742", "Zn 7.866 10.887 6.528", "Zn 2.764 0.123 6.572", "Zn 6.633 4.486 2.695", "Zn 8.368 2.854 11.611", "Zn 10.725 6.215 7.315", "Zn 2.697 0.563 0.008", "Zn 4.029 3.914 1.631", "Zn 8.851 11.995 12.101", "Zn 9.415 7.137 11.531", "Zn 5.260 11.147 4.684", "Zn 3.871 3.116 7.644", "O 11.223 8.714 10.160", "O 3.210 3.650 3.373", "O 8.457 5.550 10.631", "O 9.675 11.243 5.757", "O 3.433 8.119 1.590", "O 0.499 2.983 4.184", "O 6.415 3.645 11.566", "O 1.030 7.416 0.477", "O 6.368 6.982 6.346", "O 10.964 4.766 5.893", "O 9.301 11.474 10.082", "O 0.194 6.431 7.991", "O 0.190 2.778 10.863", "O 9.000 7.955 1.052", "O 5.173 9.337 11.849", "O 10.078 3.635 12.134", "O 3.982 8.134 4.906", "O 5.713 2.897 2.116", "O 4.583 11.530 6.499", "O 10.041 9.299 3.583", "O 8.043 5.100 1.572", "O 4.740 8.710 7.979", "O 1.733 12.303 8.181", "O 2.948 2.058 6.244", "O 5.912 12.254 3.172", "O 3.124 7.938 10.788", "O 5.821 0.984 10.727", "O 6.055 6.861 0.184", "O 6.631 11.127 9.252", "O 9.046 11.437 2.215", "O 6.670 9.245 2.411", "O 11.791 12.252 3.434", "O 1.228 5.196 10.567", "O 8.127 7.246 4.252", "O 5.601 2.089 5.146", "O 6.713 9.920 5.229", "O 8.407 1.694 3.922", "O 10.467 7.800 6.036", "O 8.397 9.294 7.578", "O 3.613 3.879 9.448", "O 10.185 5.158 3.277", "O 2.915 6.425 7.920", "O 11.485 10.632 7.741", "O 3.834 10.491 3.486", "O 2.660 0.808 3.324", "O 3.997 11.333 9.754", "O 11.108 6.320 11.991", "O 8.630 3.328 6.675", "O 8.573 2.224 9.741", "O 5.045 5.932 3.160", "O 2.093 10.864 12.079", "O 0.895 0.944 0.949", "O 1.778 11.157 5.572", "O 10.537 2.321 2.243", "O 3.140 2.496 0.611", "O 10.573 0.562 12.036", "O 1.550 9.330 8.702", "O 6.460 4.283 8.256", "O 0.088 11.826 10.385", "O 0.459 3.978 1.320", "O 0.966 9.588 3.345", "O 4.532 4.585 6.274", "O 7.335 10.878 0.111", "O 10.603 4.394 8.850", "O 2.522 1.400 10.523", "O 5.754 6.386 9.625", "O 7.589 0.434 6.985", "O 1.709 5.260 5.292", "O 7.895 1.384 0.533", "O 8.793 6.306 7.886", "O 0.983 8.496 5.875", "O 7.295 4.577 4.535", "O 5.242 1.685 8.155", "O 3.479 5.173 0.203", "O 11.136 1.303 8.463", "O 11.440 9.823 0.565", "O 4.564 0.043 0.558", "O 0.152 6.807 3.074", "O 8.053 8.398 10.680", "O 10.792 1.590 5.824", "O 0.896 3.310 7.817"], "greatest_shear_stress_from_being_held_cubic_GPa": 1.0}, "network_in_r²SCAN": {"percent_of_atoms_by_their_number_of_bonds": {"In": {"4": 6, "5": 44, "6": 50}, "Zn": {"3": 2, "4": 89, "5": 9}, "O": {"3": 9, "4": 90, "5": 1}}, "bonds'_quartiles_Å": {"In–O": [2.116, 2.164, 2.211], "Zn–O": [1.951, 1.984, 2.038]}, "percent_of_linked_polyhedra_that_share": {"a corner": 84, "an edge": 16, "a face": 0}, "radius_of_a_cell's_widest_void_to_the_nuclei_Å": 2.5, "Bragg_strength": 0.19, "percent_of_crystal-like_atoms": 5, "mean_Bader_charges_e": {"In": 1.92, "Zn": 1.28, "O": -1.28}}, "edge_states_in_HSE06": {"highest_filled": {"atoms_that_it_is_spread_over": 18, "percent_on": {"In": 1, "Zn": 18, "O": 81}}, "lowest_empty": {"atoms_that_it_is_spread_over": 140, "percent_on": {"In": 17, "Zn": 37, "O": 46}}}, "warnings_on_these_values": ["permittivities: soft_polar_mode"], "values": {"gap, in eV": {"r²SCAN": 0.95, "TASK": 1.81, "HSE06": 2.07, "HISS": 2.97, "DD-PBE0": 2.78, "DD-RSH-CAM": 3.64, "G₀W₀ on r²SCAN": 2.38}, "valence edge against a reference at the O atoms, in eV": {"r²SCAN": -10.08, "TASK": -10.59, "HSE06": -10.94, "HISS": -11.96, "DD-PBE0": -11.36, "DD-RSH-CAM": -12.27}, "conduction edge against a reference at the O atoms, in eV": {"r²SCAN": -9.13, "TASK": -8.78, "HSE06": -8.87, "HISS": -8.99, "DD-PBE0": -8.59, "DD-RSH-CAM": -8.63}, "electron's effective mass, in m₀": {"r²SCAN": 0.188, "TASK": 0.25, "HSE06": 0.229}, "optical permittivity ε∞": {"r²SCAN": 4.59, "DD-PBE0": 4.03}, "ions' part of the static permittivity": {"r²SCAN": 9.7}, "density, in g/cm³": {"r²SCAN": 6.08}, "mean In–O bond, in Å": {"r²SCAN": 2.18}, "mean Zn–O bond, in Å": {"r²SCAN": 2.0}, "mean number of bonds of In": {"r²SCAN": 5.44}, "mean number of bonds of Zn": {"r²SCAN": 4.07}, "mean number of bonds of O": {"r²SCAN": 3.93}}, "ageing_in_r²SCAN": {"trials": 315, "of_which_lowered_the_cell": 0, "lower_forms_taken": 0, "each_cell's_fall_in_energy_eV": [0.0], "like_trials_afterwards_at_random_sites": 24, "falls_of_over_0.04_eV_in_those": []}, "note_on_the_runs": "A run of the ageing, or of its test, holds dozens to hundreds of relaxations, of which only the longest gives the steps and atoms below. A figure in a warning there is one run's.", "run_times": ["anneals by molecular dynamics, and relaxations with a learned potential, and not DFT, 3 runs (153 atoms): 149 to 1,010 s each on one shared H100.", "r²SCAN relaxation of the atoms and the volume, in our DFT code (153 atoms): 25 s on 16 vCPUs (AMD EPYC).", "r²SCAN relaxations that age the cell, in our DFT code (152 atoms): 849 s on one H200.", "permittivities by perturbation theory, in r²SCAN and then DD-PBE0, in our DFT code (153 atoms): 138 s on one H200.", "single points in r²SCAN, TASK, HSE06, HISS, DD-PBE0, DD-RSH-CAM, with the search for lower states, in our DFT code (153 atoms): 158 s on one H200.", "G₀W₀ on r²SCAN, in our DFT code (153 atoms): 41 s on one H200.", "effective masses by perturbation theory, in r²SCAN, TASK and HSE06, in our DFT code (153 atoms): 24 s on one H200.", "r²SCAN relaxations that test the cell's ageing, in our DFT code (152 atoms): 68 s on one H200."]}